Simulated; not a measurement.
{"formula": "K3Na3Nb8O15(PO4)5", "space_group": "R32", "property": "effective masses", "method": {"name": "r²SCAN without spin–orbit coupling or phonons, as the bare bands' conductivity masses, averaged over each edge's carriers at 300 K", "program": "The DFT code and BoltzTraP2 26.3.1", "known_error": "Our tests don't cover masses that fail their checks, or that are from a gap under 0.1 eV."}, "notes": ["Carrier masses, by BoltzTraP2 on the DFT code's bands in r²SCAN without spin–orbit coupling, whose gap is 0.09 eV. They are averaged over the carriers in all of a band edge's valleys at 300 K, with one relaxation time. Below, k is in the reciprocal axes of the conventional cell. The figures in these notes are only a guide, and aren't given as values.", "Values are capped at 50 mₑ. A heavier mass is only rough, and the interpolation's noise can make it far too light.", "The remaining notes are on the crystal's structure and ground state.", "r²SCAN can choose the wrong magnetic order, or give one to a crystal that really has none."], "caution": "Some of these results are doubtful; see the notes after them.", "structure": {"cell": {"a": 9.008, "c": 30.384}, "sites": [["K", "9d", 0.5894, 0, 0], ["Na", "9e", 0.7851, 0, 0.5], ["Nb", "6c", 0, 0, 0.2345], ["Nb", "18f", 0.0058, 0.24, 0.0633], ["P", "6c", 0, 0, 0.4073], ["P", "9e", 0.4435, 0, 0.5], ["O", "6c", 0, 0, 0.4566], ["O", "9d", 0.2357, 0, 0], ["O", "18f", 0.0035, 0.1815, 0.2663], ["O", "18f", 0.0104, 0.8287, 0.9316], ["O", "18f", 0.0313, 0.2852, 0.1313], ["O", "18f", 0.0546, 0.856, 0.8117], ["O", "18f", 0.0495, 0.1773, 0.6122]], "relaxed_in": "r²SCAN", "starting_structure": "a measured one from the Crystallography Open Database"}, "values": {"electron_mass_mₑ": null, "hole_mass_mₑ": null}, "ground_state": {"method": "r²SCAN", "program": "dft", "energy_above_hull_meV_per_atom": 0, "magnetic_order": "ferromagnetic", "kind_of_order_is_decided_in_this_method": false}, "notes_on_the_results": {"notes": ["Electrons, whose edge lies at the zone-boundary point k = (0, 0.5, 1): 5.81 mₑ in the ab plane and 57 along c, with a harmonic mean of 8.29. Their density-of-states mass, that of one band with both spins which would hold as many carriers as all their valleys do, is 7.77 mₑ. At the edge's own wavevector, the next band of its spin lies 0.17 eV higher. Among the states within 0.1 eV of the edge, that vertical distance falls to about 0.01 eV. The other spin's edge lies about 0.10 eV higher.", "Holes, whose edge lies at a point near k = (0.32, 0.35, 0.5): 2.66 mₑ in the ab plane and 91 along c, with a harmonic mean of 3.93. Their density-of-states mass, that of one band with both spins which would hold as many carriers as all their valleys do, is 3.91 mₑ. At the edge's own wavevector, the next band of its spin lies 3.18 eV lower. Among the states within 0.1 eV of the edge, that vertical distance falls to about 3.07 eV. The other spin's edge lies about 3.17 eV lower.", "With a gap under 0.1 eV the masses are unsure, since a slight error in the levels could close it, or change a light mass greatly.", "The remaining notes are on the crystal's structure and ground state.", "The magnetic order is undecided, since no order with opposed spins was tried.", "In r²SCAN, a gap as narrow as this crystal's is often half the real one, or less."]}, "run_times": {"this_property": ["r²SCAN single point with band energies, 6 runs (54 atoms, 4×4×4 k-mesh, spin-polarised): from 32 s (bands at 1 k-point) to 10 min (bands at 320 k-points) on 16 vCPUs (AMD EPYC), summing to 24 min.", "BoltzTraP2, band interpolation and Boltzmann transport (54 atoms, 8 bands, 111 irreducible k-points): 3 s on 4 vCPUs (AMD EPYC).", "Together these used 6.3 vCPU-hours."]}}